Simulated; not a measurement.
{"formula": "C20H26N4NiO8", "space_group": "P-1", "property": "relaxed structure and formation energy", "method": {"name": "r²SCAN+rVV10", "program": "dft", "known_error": "On molecular and organic crystals with hydrogen in our tests, none with a Hubbard U, it put 14 formation energies 0.1 eV per atom below their measured enthalpies, and made volumes 5% too small, on average. Its competing phases and elements may have used any of our builds. Put on one zero, their energies agreed within 0.13 meV per atom in nine of ten, but about one magnetic run in fifty ended in another state."}, "notes": ["DFT took every step of the relaxation. No distortion of lower symmetry was looked for, except any that an order of spins or orbitals brings, so the crystal may be unstable against one.", "The hull is built from a list of measured and predicted phases of these elements, in the same method. Most of those were relaxed by a learned potential and then loosely by DFT, which in a few left the potential's cell as it was.", "In our tests the cohesive energies of 22 transition metals missed by 0.4 eV per atom on average, and a compound carries its elements' errors in proportion.", "The formation energy leaves out zero-point energy, which matters with so much hydrogen.", "The cohesive energy is relative to free atoms, and not to free molecules.", "An organic compound can lie far above the hull and still keep, since its bonds change only over high barriers.", "The groups are judged by their atoms' distances, and leave out bonds to metals.", "A label such as N1 counts that element's sites, in the structure's order.", "The formation energy is relative to N₂ molecules, H₂ molecules, ferromagnetic fcc Ni, graphite and O₂ molecules.", "Our list of phases has no other structure of this formula, so none was compared."], "caution": "Some of these results are doubtful; see the notes after them.", "structure": {"cell": {"a": 6.253, "b": 6.863, "c": 12.391, "alpha": 91.02, "beta": 100.32, "gamma": 98.42}, "sites": [["N", "2i", 0.041, 0.7661, 0.471], ["N", "2i", 0.1989, 0.2126, 0.9709], ["H", "2i", 0.0083, 0.284, 0.6983], ["H", "2i", 0.073, 0.6963, 0.6317], ["H", "2i", 0.0589, 0.3665, 0.0516], ["H", "2i", 0.1115, 0.0738, 0.6564], ["H", "2i", 0.2143, 0.0909, 0.277], ["H", "2i", 0.2385, 0.547, 0.8207], ["H", "2i", 0.2529, 0.3131, 0.6411], ["H", "2i", 0.3501, 0.755, 0.4296], ["H", "2i", 0.2992, 0.9943, 0.4658], ["H", "2i", 0.3499, 0.416, 0.3412], ["H", "2i", 0.315, 0.7984, 0.1883], ["H", "2i", 0.3534, 0.8218, 0.5687], ["H", "2i", 0.4698, 0.3513, 0.9178], ["Ni", "1a", 0, 0, 0], ["C", "2i", 0.0481, 0.3029, 0.4447], ["C", "2i", 0.0915, 0.2258, 0.6372], ["C", "2i", 0.2743, 0.8385, 0.4844], ["C", "2i", 0.2815, 0.8526, 0.871], ["C", "2i", 0.3362, 0.69, 0.818], ["C", "2i", 0.3624, 0.2121, 0.9199], ["C", "2i", 0.3569, 0.1043, 0.238], ["C", "2i", 0.409, 0.0409, 0.8678], ["C", "2i", 0.4114, 0.9431, 0.187], ["C", "2i", 0.4846, 0.2902, 0.2353], ["O", "2i", 0.1131, 0.8247, 0.9218], ["O", "2i", 0.1845, 0.3975, 0.0128], ["O", "2i", 0.2471, 0.3606, 0.4494], ["O", "2i", 0.4389, 0.453, 0.2832]], "relaxed_in": "r²SCAN+rVV10", "before_relaxation": {"source": "a measured one from the Crystallography Open Database", "space_group": "P-1", "cell": {"a": 6.233, "b": 7.215, "c": 13.115, "alpha": 90.29, "beta": 101.14, "gamma": 100.99}, "sites": [["N", "2i", 0.025, 0.7508, 0.4699], ["N", "2i", 0.1933, 0.2052, 0.9668], ["H", "2i", 0.0615, 0.3254, 0.6773], ["H", "2i", 0.0633, 0.7226, 0.6139], ["H", "2i", 0.0779, 0.3812, 0.037], ["H", "2i", 0.1096, 0.1267, 0.6514], ["H", "2i", 0.2447, 0.0485, 0.2634], ["H", "2i", 0.251, 0.6027, 0.8286], ["H", "2i", 0.2635, 0.3109, 0.6247], ["H", "2i", 0.3039, 0.7271, 0.4232], ["H", "2i", 0.3088, 0.9302, 0.4677], ["H", "2i", 0.3334, 0.3727, 0.2989], ["H", "2i", 0.3345, 0.7939, 0.1836], ["H", "2i", 0.3385, 0.7656, 0.5435], ["H", "2i", 0.4447, 0.3396, 0.9149], ["Ni", "1a", 0, 0, 0], ["C", "2i", 0.052, 0.28, 0.443], ["C", "2i", 0.113, 0.253, 0.6287], ["C", "2i", 0.264, 0.797, 0.4767], ["C", "2i", 0.2803, 0.8762, 0.8739], ["C", "2i", 0.3341, 0.7237, 0.8261], ["C", "2i", 0.3565, 0.2213, 0.9187], ["C", "2i", 0.3638, 0.0673, 0.229], ["C", "2i", 0.4044, 0.057, 0.8703], ["C", "2i", 0.4176, 0.9148, 0.1812], ["C", "2i", 0.4879, 0.2481, 0.2253], ["O", "2i", 0.1124, 0.8436, 0.9255], ["O", "2i", 0.1816, 0.3906, 0.006], ["O", "2i", 0.209, 0.306, 0.4205], ["O", "2i", 0.4408, 0.4052, 0.271]]}}, "values": {"formation_energy_eV_per_atom": -0.299, "energy_above_hull_meV_per_atom": 228, "cohesive_energy_eV_per_atom": 4.74, "band_gap_eV": 1.78, "gap_is_direct": false, "least_direct_gap_eV": 1.83, "density_g_per_cm3": 1.64, "volume_Å3_per_atom": 8.76, "magnetic_order": "none", "covalent_groups_of_non_metals_per_formula_unit": {"C3H7NO": 2, "C7H6NO3": 2}, "dimensions_of_bonding": 0, "is_polar": false, "nearest_neighbours_Å": {"H–O": 0.99, "H–C": 1.08, "C–O": 1.24, "N–C": 1.3, "C–C": 1.38, "Ni–O": 1.83}, "neighbours": {"N1": "3 C (1 at 1.33 and 2 at 1.45 Å)", "N2": "1 C at 1.30 Å, 1 O at 1.38 Å (C–N–O 113°) and 1 Ni at 1.86 Å", "H1, H2, H4, H5, H6, H7, H8, H9, H11, H12 and H13": "1 C at 1.08 to 1.10 Å", "H3 and H10": "1 O at 0.99 to 1.00 Å, facing 1 O at 1.62 to 1.65 Å (O–H···O 140 to 170°)", "Ni": "2 O at 1.83 Å and 2 N at 1.86 Å [NiO₂N₂ square, angles 87 to 93°]", "C1": "1 H at 1.10 Å, 1 O at 1.24 Å and 1 N at 1.33 Å (O–C–N 125°)", "C2 and C3": "3 H at 1.09 Å and 1 N at 1.45 Å", "C4 and C10": "1 O at 1.31 to 1.35 Å and 2 C at 1.39 to 1.42 Å", "C5, C7 and C9": "1 H at 1.08 to 1.09 Å and 2 C at 1.38 to 1.41 Å (C–C–C 119 to 122°)", "C6": "1 H at 1.09 Å, 1 N at 1.30 Å and 1 C at 1.42 Å (N–C–C 124°)", "C8": "3 C (1 at 1.41 and 2 at 1.42 Å)", "O1": "1 C at 1.31 Å and 1 Ni at 1.83 Å (C–O–Ni 130°)", "O2": "1 H at 0.99 Å and 1 N at 1.38 Å", "O3": "1 C at 1.24 Å", "O4": "1 H at 1.00 Å and 1 C at 1.35 Å"}, "lowest_mixture_of_other_formulas": [{"formula": "NH3·H2O", "space_group": "Pbca", "share_of_atoms": 0.356, "formation_energy_eV_per_atom": -0.675}, {"formula": "C", "share_of_atoms": 0.331}, {"formula": "H2O", "space_group": "R-3", "share_of_atoms": 0.152, "formation_energy_eV_per_atom": -1.067, "structure_is_from": "the Materials Project"}, {"formula": "(NH4)2CO3·H2O", "space_group": "Pnma", "share_of_atoms": 0.144, "formation_energy_eV_per_atom": -0.855, "structure_is_from": "OQMD"}, {"formula": "Ni", "share_of_atoms": 0.017}], "energy_above_that_mixture_meV_per_atom": 228}, "measured": ["The calculation began from the structure of COD 7222277 (Baruah and Tarai, RSC Adv., 2015, doi:10.1039/C5RA18559A)."], "notes_on_the_results": {"notes": ["The crystal's relaxation moved far from the starting structure.", "Its volume ends 9% smaller than in the measured structure from which it began. The calculation leaves out thermal and zero-point expansion.", "The strongest bonds, judged by their lengths, form separate NiC₁₄O₆N₂H₁₂ and C₃H₇ON groups, and the shortest contact between those is H–O at 1.62 Å. Between atoms other than H it is O–O at 2.61 Å.", "Started from a learned potential's guess instead, DFT ends with 42 of the 59 atoms over 0.15 Å from the places that are given, by up to 1.13 Å for H, in a cell that is strained by up to 7%. That is 20 meV higher for all 59 atoms together, though on another k-mesh.", "No moments survive from a start with parallel spins.", "The band gap is indirect, from the zone-boundary point k = (0, 0.5, −0.5) to Γ. The least direct gap lies at the zone-boundary point k = (0, 0, 0.5). Here k is in the reciprocal axes of the conventional cell.", "In our tests on crystals of molecules, so narrow a gap in r²SCAN+rVV10 was typically 40 to 50% narrower than HSE06's."]}, "run_times": {"relaxation_and_ground_state": ["The learned potential PET-OMat, first guess at the structure, which DFT may not use (59 atoms): 33 s on 4 vCPUs (AMD EPYC).", "r²SCAN+rVV10 single point, 2 runs (59 atoms, spin-polarised): 30 s (18 k-points) and 51 s (24 k-points) on 16 vCPUs (Intel Xeon).", "r²SCAN+rVV10 relaxation, 8 runs (59 atoms): from 16 s (90 k-points, 2 steps) to 4.3 min (32 k-points, spin-polarised, 21 steps) on 16 vCPUs, summing to 11 min.", "r²SCAN+rVV10 single point with band energies, 2 runs (59 atoms, 24 k-points): 15 s (bands at 103 k-points) and 28 s (bands at 52 k-points) on 16 vCPUs.", "Together these used 3.6 vCPU-hours."]}}